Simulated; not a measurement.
{"formula": "Cs2Cu3VF12", "space_group": "Cm", "property": "orbital make-up of the electronic states", "method": {"name": "r²SCAN+U (U = 3 eV on Cu and 1 eV on V), with Löwdin's projections of the states", "program": "our DFT code", "known_error": "In our tests on eleven compounds of Cr to Ni, VASP's U, which acts on other orbitals than our DFT code's, gave the d states 1 to 9 points more of the valence edge, in one made the lowest empty state another band's, and moved the d states' centre up by up to 0.4 eV and the anion's p down by up to 0.6 in the five where those were compared, while another choice of orbitals often changes a share by 10 to 60% of itself."}, "notes": ["Our DFT code projects the states on free atoms' orbitals, made orthogonal by Löwdin's method, and our own script averages over energy, so counts and shares are approximate.", "A shell's centre is the mean energy of the middle 80% of its filled states, over all its element's atoms, and its marks are the means around their 10% and 90% points. Its count includes its share of the bonds, so a formally empty shell has one too.", "What a shell has below the lowest energy that is counted, as in the 2s bands of N, O and F, is left out, so its count can be short.", "Energies are from the valence-band top, and states are counted down to −12 eV, or −17 for Cs 5p. A shell may have gaps between its marks, so its centre is a mean and needn't be a level. Weight in a distant band can pull a mark far out, and the centre too.", "The U lowers the filled states of the shell that it acts on and raises the empty ones, so these figures depend on its size.", "The shares of the highest filled and the lowest empty state are means over any states that are degenerate with them. Those within 0.3 eV can differ, since a flatter band nearby can outweigh that state.", "The rest of the states lies in shells that aren't named, such as most elements' outer s, or in no orbital, as between the atoms. Most metals' empty p shells aren't projected on, so their neighbours' counts and shares take in part of that weight.", "The empty d shell of Cs isn't projected on, so the other atoms' shares take in part of that weight.", "These states are calculated without spin–orbit coupling, which would split Cs 5p.", "The remaining notes are on the crystal's structure and ground state.", "In our tests on five chlorides and bromides, the gap in r²SCAN with a U was up to 1.5 eV too narrow. We have tested no fluoride, whose gap may be several eV too narrow.", "r²SCAN+U can choose the wrong magnetic order, or give one to a crystal that really has none.", "With a U, an order of the d orbitals can distort a crystal far more than it really does."], "caution": "The crystal's structure or ground state is in some doubt; see the notes after the results.", "structure": {"cell": {"a": 12.258, "b": 7.074, "c": 7.74, "beta": 122.16}, "sites": [["Cs", "2a", 0, 0, 0], ["Cs", "2a", 0.2275, 0, 0.6766], ["Cu", "2a", 0.6124, 0, 0.3381], ["Cu", "4b", 0.363, 0.2506, 0.3384], ["V", "2a", 0.613, 0, 0.8383], ["F", "2a", 0.2964, 0, 0.278], ["F", "2a", 0.5394, 0, 0.9962], ["F", "2a", 0.6866, 0, 0.6801], ["F", "2a", 0.9326, 0, 0.4032], ["F", "4b", 0.2268, 0.3116, 0.9949], ["F", "4b", 0.2354, 0.3049, 0.3996], ["F", "4b", 0.49, 0.1964, 0.2747], ["F", "4b", 0.4993, 0.1883, 0.6818]], "relaxed_in": "r²SCAN+U (U = 3 eV on Cu and 1 eV on V)", "starting_structure": "a calculated one from the Alexandria database"}, "values": {"filled_shells": {"Cs 5p": {"electrons_per_atom": 6.0, "centre_eV": -6.67, "lower_mark_eV": -6.9, "upper_mark_eV": -5.7}, "Cu 3d": {"electrons_per_atom": 9.1, "centre_eV": -3.51, "lower_mark_eV": -6.0, "upper_mark_eV": -1.6}, "V 3d": {"electrons_per_atom": 2.7, "centre_eV": -4.1, "lower_mark_eV": -6.1, "upper_mark_eV": 0.0}, "F 2p": {"electrons_per_atom": 5.7, "centre_eV": -3.96, "lower_mark_eV": -6.0, "upper_mark_eV": -2.2}}, "shares_within_0.3_eV_of_the_valence_band_top_percent": {"V 3d": 67, "F 2p": 28, "Cu 3d": 2, "the rest": 3}, "shares_within_0.3_eV_of_the_conduction_band_bottom_percent": {"V 3d": 79, "F 2p": 18, "the rest": 3}, "shares_of_the_highest_filled_state_percent": {"V 3d": 66, "F 2p": 29, "Cu 3d": 3, "the rest": 3}, "shares_of_the_lowest_empty_state_percent": {"V 3d": 79, "F 2p": 18, "the rest": 3}}, "ground_state": {"method": "r²SCAN+U", "program": "our DFT code", "energy_above_hull_meV_per_atom": 0, "magnetic_order": "antiferromagnetic", "kind_of_order_is_decided_in_this_method": false}, "notes_on_the_results": {"notes": ["The highest energy at which Cs 5p holds most of the states is −6.48 eV, with no empty range between that and the next filled states.", "The remaining notes are on the crystal's structure and ground state.", "The crystal's structure is within 0.1 Å of space group R-3m.", "The crystal's relaxation began in space group R-3m with 18 atoms in the primitive cell, and didn't keep that symmetry.", "The magnetic order is undecided, since the lowest states are too close to rank with confidence.", "The electrons with a U may settle in several states, and this is the lowest that a search found in this cell."]}, "run_times": {"this_property": ["Our DFT code, r²SCAN+U single point with density of states (36 atoms, 48 k-points, 405-point k-mesh for the density of states, spin-polarised): 11 min on 16 vCPUs (Intel Xeon)."]}}